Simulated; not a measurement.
{"material": "amorphous SiO₂/largely crystalline HfO₂ with an oxide layer of 75% Ba and 25% Rb", "family": "dipole layers between amorphous silica and largely crystalline hafnia", "design": {"dopant": "Ba", "codopant": "Rb", "share": 25}, "added_cations_1e14_per_cm2": {"Ba": 5.44, "Rb": 1.81}, "method": "Learned potentials made this structure. NEP89 quenched the two films, and PET-MAD relaxed them, and then, with every mass set to 25 u, melted the middle of the stack at 5000 K, held it at 3200 K for 4.5 ps, cooled it to 1400 K in 9 ps and then to 100 K, and relaxed it. r²SCAN at 500 eV (PAW, Γ point, dipole correction) then relaxed it for up to 12 steps, towards 0.12 eV/Å. Atoms tagged 0 stayed where the potentials put them, and those tagged 2 moved as one body. The undoped stacks' and crystalline oxides' values were calculated beforehand in the DFT code, with the same PAW files. A threshold shift is the vacuum step of a blank, which is the same stack with a layer of HfO₂, less this stack's.", "check_against_measurements": "This method missed its check: for six elements, differences between mean shifts were 0.32 V off, where 0.25 was allowed and predicting no change gives 0.44. That supports a large change's direction, and not its size. The other quantities are unchecked. No measured shift was compared for Ba. No measured shift was compared for Rb.", "limits": "There is no silicon channel, gate metal or fixed charge, and the layer was put at the interface by hand. The potentials have no explicit long-range electrostatics. PET-MAD's energies favour large dipoles more than r²SCAN's do, so it probably exaggerates differences between layers. The slab's free faces can set its gap. The melt's height is fixed by an assumed volume for each oxide, which the added thickness mostly repeats.", "note": "This is one small glass. Its step scatters from glass to glass by 0.6 to 1.2 V, depending on the layer, so only the mean of many is a prediction. A state's shares are as the DFT code divides it among the atoms, and another division would give other shares.", "zero_of_the_shifts": "The blank only adds HfO₂ to HfO₂, which should shift nothing, yet its vacuum step lies 0.26 ± 0.05 V from that of the stack with no layer, for an unknown cause. So the zero of these shifts is unsure by about that much, and those from the blank were mostly more negative than the measured ones.", "threshold_shift_of_all_cells_V": {"mean": -1.419, "standard_error": 0.091, "cells": 123, "mean_from_the_stack_with_no_layer": -1.155}, "r2SCAN": {"vacuum_step_hafnia_less_silica_eV": 0.105, "slab_gap_eV": 3.1, "highest_filled_state_shares": {"O": 0.93, "Si": 0.0, "Hf": 0.03, "Ba": 0.04, "Rb": 0.0}, "lowest_empty_state_shares": {"O": 0.59, "Si": 0.14, "Hf": 0.01, "Ba": 0.15, "Rb": 0.11}, "threshold_shift_V": -2.104, "largest_force_left_eV_per_angstrom": 0.094, "dopants": {"Ba": {"effective_coordination_number": 4.84, "oxygen_bond_angstrom": 2.651, "share_of_its_oxygens_on_Si": 0.37, "share_of_its_oxygens_on_Hf": 0.63}, "Rb": {"effective_coordination_number": 5.4, "oxygen_bond_angstrom": 2.856, "share_of_its_oxygens_on_Si": 0.85, "share_of_its_oxygens_on_Hf": 0.15}}, "Si_O_Si_bridges": 45, "oxygens_on_one_Si": 6, "O_O_bonds": 0}, "HSE06_on_that_structure": {"vacuum_step_hafnia_less_silica_eV": -0.012, "slab_gap_eV": 3.918}, "structure_from_the_learned_potentials": {"cell_angstrom": [10.5, 10.5, 30.0], "elements": "O O O O Si O O Si O O O Si O O Si O O Si O O O O O O O O O O Si O Si O Si O O Si O Si O O O O Si O Si O O Si O O Si Si Si O O Si O O O O O Si Si O Si Si O Si Si Si O O O O O O O O O O O Hf Hf O Hf Hf O O O O O O O O O O O O O Hf O Hf O Hf O O O Hf O O O O Hf O O O O O Hf O Hf O Hf Hf Hf Hf Hf Hf Hf Hf O O O Hf Hf O O Hf O O O Hf O Hf Ba Ba O Ba Ba Ba Ba O O O O Rb Rb O O", "tags": "101111010100111100110011010010011000100010010101010101110000000101001001112111112221212111222121222222121211122211112212112111112122122222221112111111111111111", "positions_angstrom": [[0.753, 1.813, 10.062], [8.316, 8.392, 5.591], [6.113, 1.528, 10.021], [9.977, 0.228, 13.778], [0.66, 1.23, 13.362], [2.81, 8.722, 11.594], [6.318, 6.711, 5.412], [3.187, 10.291, 12.006], [1.421, 1.264, 5.666], [6.17, 9.378, 10.501], [6.534, 1.057, 6.091], [5.37, 5.598, 6.104], [6.303, 6.779, 10.646], [4.439, 5.172, 9.753], [1.951, 8.344, 10.248], [0.069, 2.506, 12.412], [9.181, 1.003, 5.732], [1.27, 0.757, 8.963], [8.483, 1.865, 10.934], [6.07, 8.319, 12.973], [0.269, 9.429, 5.867], [5.67, 9.144, 5.899], [8.323, 7.844, 11.959], [2.924, 7.344, 9.314], [2.613, 5.385, 7.707], [6.82, 4.049, 10.416], [7.86, 4.992, 8.268], [8.038, 2.604, 7.449], [6.974, 2.511, 10.948], [3.978, 0.631, 5.867], [2.709, 4.539, 6.323], [9.069, 6.312, 10.012], [5.758, 5.268, 10.739], [3.137, 3.019, 6.62], [5.168, 0.045, 8.164], [8.206, 8.943, 8.491], [1.469, 9.739, 9.556], [0.126, 0.5, 6.25], [1.202, 4.577, 5.731], [2.591, 0.856, 8.036], [1.783, 0.586, 12.29], [9.595, 8.329, 7.912], [6.825, 8.054, 6.174], [6.407, 2.524, 12.479], [2.78, 1.459, 6.535], [3.911, 0.342, 10.6], [8.992, 4.563, 5.929], [9.397, 7.71, 10.712], [10.44, 6.802, 5.938], [4.114, 10.439, 13.271], [10.389, 5.257, 6.411], [5.818, 3.85, 13.408], [3.793, 6.082, 8.548], [6.96, 4.343, 14.37], [9.758, 3.897, 10.21], [6.66, 8.113, 11.533], [3.939, 5.173, 5.435], [8.042, 10.459, 7.926], [7.034, 8.044, 7.802], [0.086, 0.824, 7.862], [4.993, 6.322, 7.504], [9.786, 8.22, 6.297], [7.77, 4.099, 6.919], [8.711, 9.018, 9.997], [9.235, 4.966, 9.138], [5.327, 0.124, 9.803], [6.305, 4.276, 6.26], [5.329, 0.082, 6.541], [10.003, 2.469, 10.906], [7.97, 1.132, 6.814], [10.423, 5.112, 8.046], [5.3, 4.954, 12.249], [2.746, 6.72, 17.226], [9.925, 3.49, 20.981], [5.782, 7.027, 24.534], [9.834, 7.026, 20.925], [7.042, 3.525, 20.357], [9.973, 5.572, 18.649], [4.743, 10.434, 20.897], [4.327, 5.239, 19.111], [8.544, 1.776, 22.771], [1.824, 8.773, 24.16], [4.411, 0.024, 23.061], [3.269, 3.448, 17.237], [9.658, 3.526, 23.06], [6.039, 5.271, 20.358], [5.822, 5.27, 22.578], [8.214, 10.378, 17.136], [10.084, 1.446, 18.658], [7.174, 6.952, 20.685], [8.224, 7.022, 24.586], [2.972, 0.023, 24.584], [3.295, 5.274, 22.772], [2.813, 10.408, 17.183], [0.531, 7.026, 24.532], [1.533, 3.824, 19.53], [5.782, 3.523, 24.535], [0.574, 8.772, 22.575], [2.972, 3.523, 24.588], [1.824, 5.273, 24.16], [8.223, 0.023, 24.584], [7.076, 8.772, 24.161], [4.632, 7.17, 20.861], [1.824, 1.771, 24.16], [6.992, 5.587, 18.579], [0.572, 5.274, 22.574], [2.409, 1.452, 19.783], [0.679, 8.557, 20.458], [4.534, 3.433, 20.963], [3.295, 1.775, 22.771], [8.546, 8.773, 22.771], [8.544, 5.274, 22.77], [8.453, 6.906, 18.849], [4.889, 1.731, 18.818], [1.784, 6.677, 20.155], [8.295, 7.545, 16.969], [8.223, 3.525, 24.588], [5.822, 1.765, 22.578], [3.389, 7.141, 19.003], [0.572, 1.765, 22.576], [3.444, 3.284, 19.174], [7.353, 0.376, 20.352], [7.075, 1.772, 24.162], [6.008, 8.693, 20.506], [3.607, 0.001, 18.938], [0.343, 5.242, 20.392], [0.524, 1.903, 20.325], [6.654, 8.8, 17.047], [4.409, 3.525, 23.064], [6.048, 1.869, 20.521], [2.972, 7.023, 24.585], [5.823, 8.771, 22.578], [10.218, 10.497, 20.869], [9.661, 0.024, 23.059], [7.075, 5.273, 24.162], [3.295, 8.774, 22.771], [0.532, 3.525, 24.53], [4.41, 7.025, 23.061], [5.782, 0.025, 24.534], [0.531, 0.024, 24.532], [10.04, 8.771, 18.86], [8.779, 10.398, 19.024], [5.749, 7.299, 16.134], [9.66, 7.024, 23.059], [4.082, 8.255, 14.724], [0.32, 0.006, 16.4], [4.903, 8.763, 18.641], [3.905, 1.468, 15.503], [5.522, 4.888, 16.596], [7.304, 0.149, 13.782], [1.206, 4.751, 16.847], [1.389, 1.808, 14.669], [7.404, 8.762, 19.034], [2.433, 9.016, 19.649], [5.844, 10.021, 15.698], [2.883, 3.329, 11.726], [8.17, 6.654, 14.43], [4.467, 3.47, 14.139], [0.52, 7.734, 10.836]]}, "structure_after_r2SCAN": {"cell_angstrom": [10.5, 10.5, 30.0], "elements": "O O O O Si O O Si O O O Si O O Si O O Si O O O O O O O O O O Si O Si O Si O O Si O Si O O O O Si O Si O O Si O O Si Si Si O O Si O O O O O Si Si O Si Si O Si Si Si O O O O O O O O O O O Hf Hf O Hf Hf O O O O O O O O O O O O O Hf O Hf O Hf O O O Hf O O O O Hf O O O O O Hf O Hf O Hf Hf Hf Hf Hf Hf Hf Hf O O O Hf Hf O O Hf O O O Hf O Hf Ba Ba O Ba Ba Ba Ba O O O O Rb Rb O O", "tags": "101111010100111100110011010010011000100010010101010101110000000101001001112111112221212111222121222222121211122211112212112111112122122222221112111111111111111", "positions_angstrom": [[0.77, 1.821, 10.055], [8.316, 8.392, 5.591], [6.211, 1.402, 9.962], [10.056, 0.126, 13.708], [0.707, 1.185, 13.36], [2.797, 8.698, 11.581], [6.318, 6.711, 5.412], [3.232, 10.24, 12.024], [1.421, 1.264, 5.666], [6.17, 9.253, 10.43], [6.534, 1.057, 6.091], [5.37, 5.598, 6.104], [6.326, 6.661, 10.651], [4.428, 5.14, 9.737], [1.951, 8.345, 10.236], [0.098, 2.485, 12.423], [9.181, 1.003, 5.732], [1.27, 0.757, 8.963], [8.526, 1.844, 10.922], [6.03, 8.224, 12.934], [0.269, 9.429, 5.867], [5.67, 9.144, 5.899], [8.314, 7.817, 11.933], [2.931, 7.346, 9.299], [2.613, 5.385, 7.707], [6.804, 3.945, 10.373], [7.86, 4.992, 8.268], [8.038, 2.604, 7.449], [6.991, 2.411, 10.917], [3.978, 0.631, 5.867], [2.709, 4.539, 6.323], [9.076, 6.323, 9.987], [5.751, 5.162, 10.732], [3.137, 3.019, 6.62], [5.168, 0.045, 8.164], [8.206, 8.943, 8.491], [1.463, 9.735, 9.539], [0.126, 0.5, 6.25], [1.202, 4.577, 5.731], [2.591, 0.856, 8.036], [1.859, 0.597, 12.284], [9.595, 8.329, 7.912], [6.825, 8.054, 6.174], [6.351, 2.352, 12.404], [2.78, 1.459, 6.535], [3.964, 0.288, 10.618], [8.992, 4.563, 5.929], [9.4, 7.716, 10.701], [10.44, 6.802, 5.938], [4.155, 10.307, 13.289], [10.389, 5.257, 6.411], [5.801, 3.648, 13.366], [3.793, 6.082, 8.548], [6.99, 4.06, 14.304], [9.767, 3.905, 10.223], [6.642, 8.018, 11.515], [3.939, 5.173, 5.435], [8.042, 10.459, 7.926], [7.034, 8.044, 7.802], [0.086, 0.824, 7.862], [4.993, 6.322, 7.504], [9.786, 8.22, 6.297], [7.77, 4.099, 6.919], [8.742, 9.036, 9.987], [9.235, 4.966, 9.138], [5.354, 0.045, 9.798], [6.305, 4.276, 6.26], [5.329, 0.082, 6.541], [10.025, 2.469, 10.917], [7.97, 1.132, 6.814], [10.423, 5.112, 8.046], [5.301, 4.805, 12.233], [2.977, 6.204, 17.091], [10.026, 2.929, 20.86], [5.905, 6.464, 24.412], [9.939, 6.473, 20.794], [7.145, 2.973, 20.223], [10.061, 5.002, 18.528], [4.859, 9.88, 20.75], [4.422, 4.698, 19.032], [8.668, 1.212, 22.65], [1.948, 8.209, 24.039], [4.534, -0.539, 22.939], [3.322, 2.997, 17.162], [9.782, 2.962, 22.939], [6.149, 4.712, 20.244], [5.946, 4.707, 22.456], [8.392, 9.862, 17.016], [10.22, 0.913, 18.547], [7.283, 6.405, 20.563], [8.347, 6.458, 24.465], [3.095, -0.54, 24.463], [3.419, 4.711, 22.651], [2.959, 9.892, 16.996], [0.654, 6.462, 24.411], [1.64, 3.265, 19.459], [5.905, 2.96, 24.414], [0.698, 8.208, 22.454], [3.096, 2.96, 24.467], [1.947, 4.71, 24.039], [8.347, -0.54, 24.463], [7.2, 8.209, 24.04], [4.738, 6.633, 20.74], [1.948, 1.208, 24.039], [7.073, 5.063, 18.453], [0.696, 4.711, 22.452], [2.521, 0.89, 19.637], [0.798, 7.99, 20.333], [4.645, 2.875, 20.847], [3.418, 1.212, 22.65], [8.67, 8.21, 22.65], [8.667, 4.711, 22.649], [8.555, 6.36, 18.734], [4.98, 1.196, 18.674], [1.87, 6.121, 20.0], [8.39, 7.023, 16.869], [8.346, 2.962, 24.466], [5.946, 1.202, 22.457], [3.5, 6.605, 18.92], [0.695, 1.201, 22.455], [3.545, 2.747, 19.079], [7.487, -0.134, 20.226], [7.198, 1.208, 24.041], [6.123, 8.143, 20.392], [3.731, -0.544, 18.792], [0.426, 4.679, 20.276], [0.654, 1.359, 20.226], [6.792, 8.364, 16.962], [4.533, 2.961, 22.943], [6.152, 1.319, 20.394], [3.096, 6.46, 24.464], [5.946, 8.208, 22.456], [10.327, 9.938, 20.738], [9.784, -0.539, 22.938], [7.199, 4.71, 24.041], [3.418, 8.21, 22.649], [0.655, 2.962, 24.408], [4.534, 6.462, 22.94], [5.906, -0.539, 24.412], [0.655, -0.54, 24.411], [10.178, 8.218, 18.733], [8.933, 9.85, 18.938], [5.892, 6.977, 15.889], [9.784, 6.461, 22.937], [4.076, 8.082, 14.83], [0.434, -0.309, 16.299], [5.035, 8.218, 18.504], [4.048, 1.2, 15.524], [5.493, 4.615, 16.505], [7.35, -0.056, 13.854], [1.276, 4.252, 16.698], [1.406, 1.767, 14.682], [7.542, 8.246, 18.936], [2.551, 8.475, 19.513], [5.938, 9.715, 15.742], [2.844, 3.34, 11.825], [8.217, 6.334, 14.303], [4.443, 3.29, 14.097], [0.525, 7.722, 10.815]]}, "run_times": ["melt and quench of 2 cells with the learned potential PET-MAD, 64 runs (159 atoms): 1,761 to 6,635 s each on 4 vCPUs (AMD EPYC, Intel Xeon).", "r²SCAN relaxation, 123 runs (159 atoms): 126 to 4,817 s each on 16 vCPUs (AMD EPYC, Intel Xeon).", "HSE06 single point, 4 runs (159 atoms): 655 to 1,001 s each on 16 vCPUs (Intel Xeon)."]}